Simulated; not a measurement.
{"title": "Si in place of In, by its depth in H-covered InP(001)-2×2", "sort": "surface segregation", "process": "epitaxy on InP from the vapour, or its doping, pretreatment or contamination", "equation": "Si (deep) + In (shallow) → Si (shallow) + In (deep)", "surface": "H-covered InP(001)-2×2: rows of P dimers. One atom of each dimer bears H.", "series": [{"series": "surface segregation, as the dopant changes (its sublattice: cation sites; crystal: InP; face: (001)-2×2; cover: H)", "what_changes": "the dopant", "here": "Si"}, {"series": "surface segregation, as its sublattice changes (dopant: Si; crystal: InP; face: (001)-2×2; cover: H)", "what_changes": "its sublattice", "here": "cation sites"}, {"series": "surface segregation, as the crystal changes (dopant: Si; its sublattice: cation sites; face: (001)-2×2; cover: H)", "what_changes": "the crystal", "here": "InP"}], "method": {"slab": "The slab has 15 atomic layers, and was built at the bulk's r²SCAN+rVV10 lattice constants. Its lowest two layers are held, as is the underside's ending of H on three dangling bonds in four. The top's reconstruction and cover were chosen, and weren't tested against others. The dopant was relaxed from the lattice's sites, and from those with four neighbours in the lattice also with one bond stretched. No other form, such as an interstitial, was searched for. For this record DFT relaxed all but the 28 held atoms of the slab's 136 (In₅₅SiP₆₄H₁₆), in a periodic cell of 11.77 by 11.77 Å at 90° (1.39 nm²) that is 35 Å high.", "dft": "Plane-wave PAW DFT in our DFT code, with a cutoff of 510 eV (around which the plane waves fade out), a 2×2 mesh of k-points shifted from Γ by 0.5 and 0.5 of a step, Gaussian smearing of 0.02 eV and a dipole correction. Structures were converged on r²SCAN+rVV10's own forces, to 0.03 eV/Å unless a doubt says otherwise, by our optimiser, in which a learned potential only chooses the next point. Each energy is then a single point with a search for lower electronic states, magnetic ones included. The values in HSE06-D3(BJ), rev-vdW-DF2 and RPBE are such single points on r²SCAN+rVV10's structures, and not those methods' own minima or saddles. RPBE has no dispersion term, so can put a state that dispersion binds, as it does a large adsorbed molecule, far too high.", "search": "Each slab was relaxed by DFT from the built lattice, with no search for rebuilt forms, so a lower form may exist.", "warnings": "The optimiser's points go through the program's interface for dynamics, which can warn of a trajectory's energy whenever the search jumps to an unrelated structure. A real change of electronic state at a given structure shows against its single point, and is then listed as a doubt."}, "known_errors": ["This sort of step missed our check against measurements. Against 6 measured segregation enthalpies on Si(001) and Ge(001), r²SCAN+rVV10 was off by 0.29 eV on average (53% of their mean size), and too low in 4. On the same structures the error was 0.30 eV (53%) in HSE06-D3(BJ), 0.26 eV (47%) in rev-vdW-DF2, 0.28 eV (51%) in RPBE. Of 9 differences over 0.3 eV between those cases, r²SCAN+rVV10 had the right sign in 8, and was off by 0.39 eV (72%) on average. The references are all one laboratory's, from growth that may not have reached equilibrium, and no compound was checked.", "On our structures, mostly of non-metals, VASP's single points repeated 133 of r²SCAN+rVV10's barriers to 0.008 eV on average (1% of their mean size), and 159 reaction energies to 0.012 eV (1%). A finer k-mesh moved such values by under 0.01 eV on average (under 1%), and by 0.17 eV at most.", "Segregation energies can depend more on the k-mesh than that average, where the dopant gives a carrier. A dopant can also give its carrier to the surface's own states, and its energy then needn't have levelled off by the deep reference's layer.", "Energies are electronic ones, extrapolated to no smearing, with no zero-point, thermal or entropy terms and no spin–orbit coupling. They hold for this slab and coverage, and the slab's size wasn't varied for this case."], "values": [{"quantity": "segregation energy to the second atomic layer", "definition": "The neutral slab's energy with the Si atom there, less that with it in the tenth atomic layer, so it's negative where the shallower site is favoured. There is one Si atom to 139 Å² of the face, so neither state is the dilute bulk's. Where a layer has several such sites, the lowest counts.", "eV": {"r²SCAN+rVV10": -0.34, "HSE06-D3(BJ)": -0.39, "rev-vdW-DF2": -0.24, "RPBE": -0.27}, "agreement": "The slab's 3 methods with dispersion agree on the sign, and span 0.15 eV, or 44% of r²SCAN+rVV10's value. RPBE, without dispersion, has the same sign as r²SCAN+rVV10."}, {"quantity": "segregation energy to the fourth atomic layer", "definition": "As for the value before, at this site.", "eV": {"r²SCAN+rVV10": -0.55, "HSE06-D3(BJ)": -0.57, "rev-vdW-DF2": -0.5, "RPBE": -0.52}, "agreement": "The slab's 3 methods with dispersion agree on the sign, and span 0.07 eV, or 13% of r²SCAN+rVV10's value. RPBE, without dispersion, has the same sign as r²SCAN+rVV10."}, {"quantity": "segregation energy to the sixth atomic layer", "definition": "As for the value before, at this site.", "eV": {"r²SCAN+rVV10": -0.13, "HSE06-D3(BJ)": -0.13, "rev-vdW-DF2": -0.13, "RPBE": -0.14}, "agreement": "The slab's 3 methods with dispersion agree on the sign, and span 0.00 eV, or 0% of r²SCAN+rVV10's value. RPBE, without dispersion, has the same sign as r²SCAN+rVV10."}, {"quantity": "segregation energy to the eighth atomic layer", "definition": "As for the value before, at this site.", "eV": {"r²SCAN+rVV10": -0.11, "HSE06-D3(BJ)": -0.12, "rev-vdW-DF2": -0.1, "RPBE": -0.08}, "agreement": "The slab's 3 methods with dispersion agree on the sign, and span 0.02 eV, or 18% of r²SCAN+rVV10's value. RPBE, without dispersion, has the same sign as r²SCAN+rVV10."}], "notes": ["HSE06-D3(BJ)'s values are less sure, since the program warned of the state “Si in the eighth atomic layer” (gap may close).", "In HSE06-D3(BJ) the total moment of 4 of the states doesn't fit the number of electrons, since levels are partly filled over the k-points. A state with a gap may lie lower in that method."], "states": {"about": "All of these are r²SCAN+rVV10's, unless a key names another method. An atom's number is its place in the cell, and a bonded neighbour is any atom within about 1.3 times the sum of the covalent radii, which at a saddle can be a mere contact. Bader's charges are left out where their basins were doubtful, and on a slab with covalent bonds between like atoms, where their signs can mislead. Löwdin's are on another scale, and are too positive by the electrons that their orbitals miss, as their mean shows. Atoms' moments are Hirshfeld's. A slab's gap and edges are those of the whole thin slab at its k-points, surface states and underside included, so they aren't the material's own. Those points omit Γ, so they can overstate even the slab's gap, and serve only to compare states. The dipole is the whole cell's, and is positive where its positive end is on top.", "each": [{"state": "Si in the second atomic layer", "formula": "In₅₅SiP₆₄H₁₆", "forms_relaxed_by_dft": 2, "bonded_neighbours_Å": {"Si12": "P19 2.22, P1 2.30, P4 2.36, P18 2.38"}, "loewdin_charges_e": {"Si12": 0.37, "mean of all atoms": 0.03}, "gap_eV": {"r²SCAN+rVV10": 0.0, "HSE06-D3(BJ)": 0.0}, "dipole_e_Å": -0.13, "positions_Å": "P1 4.09 2.29 27.23; P4 6.57 5.02 26.95; Si12 5.58 3.24 25.77; P18 7.22 1.70 24.99; P19 4.47 4.46 24.27"}, {"state": "Si in the fourth atomic layer", "formula": "In₅₅SiP₆₄H₁₆", "forms_relaxed_by_dft": 4, "bonded_neighbours_Å": {"Si30": "P19 2.26, P22 2.26, P36 2.29, P37 2.30"}, "loewdin_charges_e": {"Si30": 0.49, "mean of all atoms": 0.03}, "gap_eV": {"r²SCAN+rVV10": 0.0, "HSE06-D3(BJ)": 0.0}, "dipole_e_Å": -0.19, "positions_Å": "P19 4.60 4.60 24.18; P22 7.26 7.26 24.18; Si30 5.94 5.93 22.94; P36 7.32 4.55 21.74; P37 4.55 7.32 21.76"}, {"state": "Si in the sixth atomic layer", "formula": "In₅₅SiP₆₄H₁₆", "forms_relaxed_by_dft": 2, "bonded_neighbours_Å": {"Si44": "P36 2.30, P50 2.30, P33 2.30, P51 2.32"}, "loewdin_charges_e": {"Si44": 0.47, "mean of all atoms": 0.03}, "gap_eV": {"r²SCAN+rVV10": 0.0, "HSE06-D3(BJ)": 0.0}, "dipole_e_Å": -0.34, "positions_Å": "P33 4.69 1.58 21.48; P36 7.35 4.23 21.46; Si44 5.97 2.95 20.14; P50 7.27 1.65 18.76; P51 4.60 4.32 18.85"}, {"state": "Si in the eighth atomic layer", "formula": "In₅₅SiP₆₄H₁₆", "forms_relaxed_by_dft": 4, "bonded_neighbours_Å": {"Si60": "P52 2.29, P50 2.29, P68 2.30, P66 2.30"}, "loewdin_charges_e": {"Si60": 0.47, "mean of all atoms": 0.03}, "moments_muB": {"cell": 0.72}, "gap_eV": {"r²SCAN+rVV10": 0.02, "HSE06-D3(BJ)": 0.07}, "dipole_e_Å": -0.41, "positions_Å": "P50 7.54 1.66 18.47; P52 10.20 4.32 18.47; Si60 8.87 2.99 17.15; P66 10.22 1.64 15.87; P68 7.52 4.34 15.87"}, {"state": "Si in the tenth atomic layer", "formula": "In₅₅SiP₆₄H₁₆", "forms_relaxed_by_dft": 2, "bonded_neighbours_Å": {"Si76": "P68 2.30, P65 2.30, P83 2.31, P82 2.32"}, "loewdin_charges_e": {"Si76": 0.46, "mean of all atoms": 0.03}, "gap_eV": {"r²SCAN+rVV10": 0.0, "HSE06-D3(BJ)": 0.0}, "dipole_e_Å": -0.48, "positions_Å": "P65 4.57 1.70 15.58; P68 7.24 4.36 15.58; Si76 5.93 3.00 14.25; P82 7.25 1.65 12.91; P83 4.60 4.35 12.94"}]}, "run_times": ["r²SCAN+rVV10 relaxation in our DFT code, with the learned potential PET-MAD choosing the steps, 14 runs (136 atoms): 269 to 3,540 s each on 32 vCPUs (AMD EPYC, Intel Xeon).", "r²SCAN+rVV10 single point in our DFT code, with a search for lower electronic states, 14 runs (136 atoms): 176 to 725 s each on 32 vCPUs (AMD EPYC, Intel Xeon).", "rev-vdW-DF2 single point in our DFT code, with a search for lower electronic states, 5 runs (136 atoms): 112 to 361 s each on 32 vCPUs (AMD EPYC, AMD EPYC 9755).", "RPBE single point in our DFT code, with a search for lower electronic states, 5 runs (136 atoms): 122 to 325 s each on 32 vCPUs (AMD EPYC, AMD EPYC 9755).", "HSE06-D3(BJ) single point in our DFT code, with a search for lower electronic states, 5 runs (136 atoms): 621 to 1,504 s each on 60 vCPUs (AMD EPYC, Intel Xeon)."]}